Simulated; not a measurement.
{"formula": "BiMgFe2O6", "space_group": "R3", "property": "magnetocrystalline anisotropy and orbital moments", "method": {"name": "r²SCAN with spin–orbit coupling, by second variation with a local stand-in for r²SCAN's exchange–correlation kernel in the spins' response", "program": "dft", "known_error": "On 20 ferromagnetic metals in our tests, given their measured structures and orders, it had the measured easy direction for 15 and the anisotropy constant within a factor of two for 10, but another order can reverse its sign."}, "notes": ["The finest k-mesh has 2,744 points, with 73 empty bands and a smearing of 0.1 eV.", "The remaining notes are on the crystal's structure and ground state.", "r²SCAN+U can choose the wrong magnetic order, or give one to a crystal that really has none."], "caution": "The crystal's structure or ground state is in some doubt; see the notes after the results.", "values": {"anisotropy_constant_MJ_per_m3": null}, "structure": {"cell": {"a": 5.295, "c": 13.976}, "sites": [["Bi", "3a", 0, 0, 0], ["Mg", "3a", 0, 0, 0.4919], ["Fe", "3a", 0, 0, 0.2775], ["Fe", "3a", 0, 0, 0.7848], ["O", "9b", 0.0203, 0.6428, 0.5492], ["O", "9b", 0.0208, 0.4052, 0.051]], "relaxed_in": "r²SCAN+U (U = 2.5 eV on Fe)", "starting_structure": "a calculated one from the Alexandria database"}, "ground_state": {"method": "r²SCAN+U", "program": "dft", "energy_above_hull_meV_per_atom": 85, "magnetic_order": "ferrimagnetic"}, "notes_on_the_results": {"notes": ["None of the figures below is given as a value, since it is an oxide or a halide that comes out as a metal, which is often false and then spoils the anisotropy.", "Spin–orbit coupling is added to the collinear state by second variation. In r²SCAN the spin moments within atomic spheres are Bi 0.08, Fe1 3.78, Fe2 −3.68, O1 0.11, O2 0.10 μB. This calculation leaves out the U, so its moments and gap differ from the ground state's. The net spin moment gives μ₀M = 0.09 T.", "The spins come out lying in the plane at right angles to c. Along c they cost 0.241 meV per magnetic atom more, so K = −0.68 MJ/m³, to within about 0.01 from the k-points and their smearing.", "Orbital moments within atomic spheres, in second variation, with the spins along c and then along a, and positive where parallel to the atom's spin: Bi 0.003 and 0.001; Fe1 0.015 and 0.015; Fe2 0.014 and 0.014 μB.", "In the calculated order, spins are opposed in all of the Fe1–Fe2 pairs at 3.78 Å and in all at 3.91 Å. An element's sites are numbered as they come in the structure. The real crystal's pattern can be another.", "The remaining notes are on the crystal's structure and ground state.", "The crystal comes out as a metal with its U, which suits insulators: a U favours moments, and an order of charges or orbitals that would open a gap can be missed."]}, "run_times": {"this_property": ["r²SCAN single point with force-theorem magnetic anisotropy, 2 runs (10 atoms, 7×7×7 k-mesh, spin-polarised): 38 s and 2.4 min (14×14×14 k-mesh for the non-self-consistent bands) on 16 vCPUs (AMD EPYC).", "pymatgen, Ewald sums of magnetic dipoles: 1 s on 4 vCPUs (AMD EPYC).", "Together these used 48 vCPU-minutes."]}}